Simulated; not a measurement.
{"formula": "LiYb2Cl5", "space_group": "C2/c", "property": "lattice thermal conductivity", "of": {"temperature_K": 300}, "method": {"name": "the phonons' Boltzmann equation with three-phonon, four-phonon and isotope scattering, and wave-like tunnelling between branches, on forces from r²SCAN", "program": "The DFT code, phono3py 4.13 and FourPhonon 1.3, with our own scripts for the force constants", "known_error": "In our tests near 300 K, some in PBEsol, crystals that were too anharmonic for this method or had imaginary modes came out at 0.3 to 4 times the measured value."}, "notes": ["The crystal is taken as perfectly ordered, and any mixing of its elements on one kind of site, as in a solid solution, would usually lower the conductivity, and greatly if their masses differ widely.", "An element's sites are numbered in the order in which the structure lists them.", "Wavevectors q are in the reciprocal axes of the conventional cell.", "The values leave out spin–orbit coupling.", "The remaining notes are on the crystal's structure and ground state.", "r²SCAN binds trivalent Yb too weakly, by about 0.6 eV for each Yb atom beyond its usual error, and divalent YbCl₂ by 0.4, in our tests against measurement.", "r²SCAN puts ytterbium's filled 4f states too high, so the real gap may be much wider than r²SCAN's.", "With spin–orbit coupling a gap in r²SCAN is usually too narrow, so it needn't be nearer the real one than the gap without."], "caution": "Some of these results are doubtful; see the notes after them.", "values": {"conductivity_W_per_m_K": null}, "structure": {"cell": {"a": 15.224, "b": 6.469, "c": 7.112, "beta": 95.66}, "sites": [["Li", "4c", 0.25, 0.25, 0], ["Yb", "8f", 0.1036, 0.2257, 0.5697], ["Cl", "4e", 0, 0.0681, 0.25], ["Cl", "8f", 0.0915, 0.3812, 0.925], ["Cl", "8f", 0.219, 0.0727, 0.3159]], "relaxed_in": "r²SCAN", "starting_structure": "a calculated one from the Materials Project"}, "ground_state": {"method": "r²SCAN", "program": "dft", "energy_above_hull_meV_per_atom": 6, "magnetic_order": "none"}, "notes_on_the_results": {"notes": ["The conductivity isn't settled, since at 300 K the calculated widths of its phonons are on average 10.0% of their frequencies, and we trust this perturbation theory only up to 8%. The fitted force constants give no imaginary phonon.", "The solution itself came to 0.60 W/(m K), as a mean over directions. That and the figures below may be far off, and count as no values. In our tests, crystals that were too anharmonic mostly came out at 0.4 to 0.9 times their measured conductivities, but CuI at 4 times. The force constants were fitted to the forces in 86 randomly displaced supercells, with Born charges found by perturbation theory with r²SCAN.", "By direction, the solution came to 0.56 W/(m K) along a, 0.54 along b and 0.70 along c.", "The heat capacity is 1.80 MJ/(m³ K). In displacements as large as classical thermal motion's, the cubic forces are 21% of the harmonic ones. The strongest bonds set that figure, which says little of a loosely held atom. Over all the modes, most of which carry little heat, the phonons' widths are on average 10.0% of their frequencies. Four-phonon collisions make 22% of the scattering of those that carry the heat.", "Half of the heat is carried by phonons below 29 cm⁻¹, and nine tenths below 134, in a spectrum that reaches 338 and whose widest gap runs from 272 to 312. Half is carried by free paths of over 6.7 nm, in modes that hold 0.60% of the heat capacity. Half is carried by phonons that are faster than 1.7 km/s, and half by those that live longer than 3.8 ps. These medians follow whichever modes still carry the heat, so more scattering can raise them.", "By frequency, in steps of 20 cm⁻¹ from zero, the shares of the heat are 32, 35, 9, 6, 3, 3, 3, 3 and 2%, with 4% above 180. By branch, counted from the lowest at each wavevector, the first 6 carry 20, 29, 21, 2, 1 and 2%, and the other 42 together 25%.", "These are the 8 modes with the largest shares of the heat on this mesh of 486 wavevectors, each with its number of equivalent wavevectors, its frequency, speed and lifetime, and their joint share: branch 3 at q = (0, 0, 1/9), ×2, 19 cm⁻¹, 3.6 km/s, 20 ps, 5.3%; branch 3 at q = (0, 1/9, 0), ×2, 19 cm⁻¹, 3.2 km/s, 16 ps, 3.8%; branch 2 at q = (0, 0, 1/9), ×2, 11 cm⁻¹, 2.1 km/s, 35 ps, 3.3%; branch 2 at q = (1/3, 0, 0), ×2, 15 cm⁻¹, 2.1 km/s, 19 ps, 2.8%; branch 3 at q = (0, 1/9, 1/9), ×4, 28 cm⁻¹, 3.4 km/s, 5.4 ps, 2.5%; branch 1 at q = (0, 1/9, 1/9), ×4, 13 cm⁻¹, 1.7 km/s, 21 ps, 2.5%; branch 2 at q = (1/3, 1/9, 0), ×4, 20 cm⁻¹, 2.0 km/s, 11 ps, 2.2%; branch 2 at q = (0, 1/9, 1/9), ×4, 15 cm⁻¹, 1.9 km/s, 14 ps, 2.1%. The modes nearest Γ also stand for the longer waves that the mesh misses, so their shares, and those of the lowest frequencies, depend on the mesh. The four-phonon rates are sampled at random, so the lifetime and share of a mode that is scattered mostly that way can be far off.", "It would be 17% higher without four-phonon scattering, the same with one isotope of each element, and the same by relaxation times, which treat every collision as resisting the flow. Tunnelling between modes gives 43% of it, or 0.26 W/(m K), which is left out of the shares of the heat above. Our own correction for the longest sound waves, which phono3py's mesh samples poorly, gives 8% of the conductivity. In grains of 100 nm, whose walls scatter every phonon, it is 0.55 W/(m K), or 92% as much. That includes 0.26 W/(m K) of tunnelling, which was calculated again with the walls' scattering added to the modes' widths. Of the heat in those grains, tunnelling aside, half is carried below 32 cm⁻¹ and nine tenths below 143, and the lowest three branches carry 66%. With tunnelling, the conductivity within such a grain is 0.53 W/(m K) along a, 0.50 along b and 0.63 along c. Tunnelling isn't calculated again for the mean values without four-phonon scattering and with one isotope of each element, but is held at 0.26 W/(m K).", "By the fitted force constants, the lowest optical mode at Γ is 48 cm⁻¹, moving the atoms mostly along a, with 88% of its kinetic energy on Yb and 12% on Cl; and the lowest mode of the waves that double the cell, at the zone-boundary point q = (1, 0, 0), is 31 cm⁻¹, with 73% of its kinetic energy on Yb and 25% on Cl (20% on Cl3). Under 40 cm⁻¹ the fit can be off by tens of cm⁻¹, and can hide a weak instability. A mode can be low because its atoms are heavy, so these shares needn't show which atom is held most loosely.", "At 300 K its phonons are strongly damped. Heat then also shifts their frequencies, which is left out, and can change the value by a third or more.", "A separate calculation of its harmonic spectrum, by frozen waves, found no imaginary mode at its own wavevectors."]}, "run_times": {"this_property": ["Drawing of randomly displaced supercells: 1 s on 4 vCPUs (AMD EPYC).", "r²SCAN single point, 90 runs: from 12 s (48 atoms, 2×2×2 k-mesh) to 56 s (80 atoms, 12 k-points) on 16 vCPUs (AMD EPYC), summing to 39 min.", "r²SCAN DFPT permittivity and Born charges with their ground state (16 atoms, 48 k-points, 48-point k-mesh for the field's response in a reduced basis): 3.6 min on 16 vCPUs (AMD EPYC).", "phono3py and FourPhonon, phonon Boltzmann transport with three-phonon scattering and randomly sampled four-phonon processes, after a fit of force constants to given forces (16 atoms, 486 three-phonon q-points): 6.2 min on 16 vCPUs (AMD EPYC).", "Together these used 13 vCPU-hours."]}}